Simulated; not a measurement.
{"film": "amorphous In–Ga oxide (In:Ga = 1:5)", "defect": "one added H", "method": "Plane-wave PAW DFT in VASP 6.6.1, with the potentials In_d, Ga_d_GW, Zn, O and H, at 450 eV, in a periodic amorphous cell of about 72 metal atoms, made self-consistent at the one k-point (¼, ¼, ¼). Each run begins with a rough one in PBEsol, which in a charged cell gives a BRMIX warning, as it starts from neutral atoms. Every run is a single point at a structure that r²SCAN relaxed in our DFT code, in a cell that a learned potential had quenched. A defect's structure is a minimum from a search about one site. It needn't be the lowest there, nor its charge the stable one. The cell has one defect for about 100 O, and a uniform background cancels any charge. Its O are matched to the perfect film's by the least movement, which also names any vacant site, and a distance from the defect is from the nearest of that site and its H. The O K edge is the absorption of X-rays by one O's 1s electron, in the dipole approximation, as the mean of three polarisations. The cell is made self-consistent, without spin, with a whole 1s electron or half of one taken from that O and from the cell, in the meta-GGA r²SCAN or LAK. With that density held, the empty levels are found at four special k-points. A line's energy is its level, plus the cost in total energy of the whole hole in the same functional, plus one constant for each method, which puts crystalline ZnO's highest peak at 537.6 eV, the median of seven published spectra, which span 1.1 eV. Lines are Gaussians, 1 eV wide at half height, and there are no vibrations or excitations of a second electron. Everything is for 528 to 548 eV. The edge is where the cross-section first reaches 0.25 Mb, the mean energy is weighted by it, and a peak is a maximum that stands out by 3% of the highest. An initial-state shift is the depth of r²SCAN's 1s level with no hole, less the mean in the perfect cell. For that, the levels of the half of the atoms that lie furthest from the defect are aligned with the perfect cell's. The O is the hydroxyl's, or at a vacancy the one within 4 Å whose level the vacancy changes most, up or down. It's compared with the O at the same site of the perfect film. A film's spectrum would be the mean over all its O. The initial-state shifts aren't corrected for the charged defect's periodic images or background. In, Ga and Zn count as bonded to O within 2.65, 2.35 and 2.5 Å, and to H within 2.45, 2.2 and 2.25, and H to O within 1.3.", "film's_making": "The film is modelled by 8 cubic, periodic and stoichiometric cells of 180 atoms, with no surface and no hydrogen of their own. A learned potential cooled each from a melt, at 10 K/ps from 1,900 to 700 K, at no pressure. r²SCAN relaxed the cells to zero pressure, though a cube keeps a shear stress of about 1 GPa, and aged them: it put a vacancy (neutral, and +2) or a proton at each O, or a hydride beside each metal atom, relaxed, undid that and relaxed again, and kept any form that was over 0.04 eV lower with no O–O or metal–metal bond. A wider search can still find lower ones. A sputtered or ALD film isn't made so, and its structure may differ.", "known_errors": "At three sites in r²SCAN with a whole hole, a 3×3×3 mesh in place of the four k-points changed the cross-section by 1% on average, and moved the edge and peaks by at most 0.1 eV, though a faint peak can come or go. No larger cell was tried, and no second code has repeated a spectrum.", "lab_check": "Six measured peaks of crystalline β-Ga₂O₃, In₂O₃ and Mg(OH)₂ were compared with our nearest ones. On the scale that we had fixed beforehand, from the highest peaks of ZnO and MgO, r²SCAN's with a whole hole were 1.0 eV off on average, or 30% of the peaks' spacing, which misses our bar of 15%. That matched different peaks of MgO, so after seeing the spectra we set the scale here on ZnO alone. On it the miss is 0.5 eV (15%) with a whole hole in either functional, which is no fresh test. Half a hole does as well on the oxides, but gives no separate first peak in the hydroxide. The heights weren't checked, and we found no measured spectrum of a film like these or of a defect.", "series": "O K edges: added H atoms in amorphous In–Ga oxide (In:Ga = 1:5)", "cell": {"name": "cell 2, site 125", "atoms_with_no_defect": "In12 Ga60 O108", "side_Å": 12.98, "film's_density_g/cm³": 5.5}, "charge": "+1", "hydrogen_is": "a hydroxyl", "atoms_within_4_Å_of_the_defect_or_described_below,_by_their_numbers_in_this_cell,_xyz_in_Å": "H 180: 0.00 0.00 0.00; O 112: -0.11 -0.75 0.61; O 144: -1.23 0.77 -1.37; Ga 35: 1.50 -1.33 1.37; Ga 29: -1.73 -0.97 -1.70; O 125: 2.55 -0.63 0.10; In 1: -2.00 -1.09 1.54; Ga 68: -2.23 1.85 -0.18; O 118: -1.70 2.25 1.58; O 153: -3.15 0.41 0.67; O 170: -0.46 -1.90 -2.63; O 122: -2.60 -1.98 -0.46; O 127: 2.14 1.41 2.17; Ga 64: 0.91 -2.95 -1.94; O 135: -0.74 -1.97 3.01; O 97: -1.07 3.61 -0.47; Ga 48: 3.69 0.64 0.83; O 126: 2.41 -1.94 -2.29; O 96: 1.89 -1.13 3.16; O 163: 1.58 -3.13 1.69", "O": "atom 112", "is": "a hydroxyl's O", "neighbours_(and_how_many_O_each_metal_has)": "Ga at 1.88 Å (4 O), In at 2.14 Å (6 O); H at 0.973 Å", "from_the_defect_Å": 0.97, "in_the_perfect_film": "Ga at 1.84 Å (4 O), Ga at 1.89 Å (4 O), In at 2.10 Å (6 O)", "moved_from_there_Å": 0.29, "initial-state_shift_in_r²SCAN_eV": 0.96, "of_which_the_change_from_the_perfect_film_eV": 1.01, "absorption_in_the_perfect_film": {"cross-section_in_Mb_at_every_0.5_eV_from_528_eV": {"r²SCAN, whole hole": "0.00 0.00 0.00 0.00 0.00 0.00 0.00 0.02 0.06 0.19 0.45 0.76 0.96 1.05 1.06 0.96 0.88 0.81 0.79 0.82 0.90 0.87 0.73 0.61 0.51 0.46 0.44 0.43 0.42 0.42 0.39 0.35 0.34 0.34 0.35 0.37 0.41 0.40 0.37 0.37 0.38", "r²SCAN, half a hole": "0.00 0.00 0.00 0.00 0.00 0.00 0.01 0.04 0.10 0.21 0.37 0.54 0.74 0.94 1.01 0.97 0.95 0.88 0.84 1.00 1.15 1.09 1.00 0.93 0.77 0.65 0.59 0.54 0.54 0.52 0.48 0.43 0.42 0.42 0.43 0.47 0.47 0.44 0.43 0.44 0.42", "LAK, whole hole": "0.00 0.00 0.00 0.00 0.00 0.00 0.00 0.02 0.07 0.21 0.49 0.78 0.95 1.04 1.07 0.99 0.87 0.75 0.70 0.76 0.85 0.84 0.71 0.60 0.51 0.45 0.42 0.41 0.40 0.39 0.37 0.35 0.34 0.35 0.36 0.37 0.39 0.37 0.35 0.35 0.38"}, "peaks_in_eV_(and_Mb)": {"r²SCAN, whole hole": "534.8 (1.07), 538.1 (0.91), 546.1 (0.41)", "r²SCAN, half a hole": "534.9 (1.01), 538.1 (1.16), 545.7 (0.47)", "LAK, whole hole": "534.9 (1.07), 538.2 (0.87), 546.0 (0.39)"}, "edge_eV": {"r²SCAN, whole hole": 532.64, "r²SCAN, half a hole": 532.63, "LAK, whole hole": 532.59}, "mean_energy_eV": {"r²SCAN, whole hole": 538.82, "r²SCAN, half a hole": 539.23, "LAK, whole hole": 538.76}}, "absorption_with_the_defect": {"cross-section_in_Mb_at_every_0.5_eV_from_528_eV": {"r²SCAN, whole hole": "0.00 0.00 0.00 0.00 0.00 0.00 0.00 0.00 0.00 0.00 0.01 0.04 0.14 0.38 0.73 1.12 1.58 1.79 1.42 0.98 0.76 0.72 0.79 0.89 0.80 0.62 0.53 0.52 0.49 0.44 0.42 0.45 0.47 0.43 0.37 0.36 0.38 0.39 0.39 0.37 0.34", "r²SCAN, half a hole": "0.00 0.00 0.00 0.00 0.00 0.00 0.00 0.00 0.00 0.01 0.03 0.07 0.16 0.29 0.43 0.61 0.87 1.10 1.26 1.26 1.04 0.91 1.03 1.20 1.07 0.84 0.78 0.76 0.66 0.59 0.58 0.61 0.62 0.56 0.50 0.49 0.50 0.49 0.45 0.40 0.38", "LAK, whole hole": "0.00 0.00 0.00 0.00 0.00 0.00 0.00 0.00 0.00 0.00 0.02 0.05 0.16 0.41 0.81 1.26 1.71 1.70 1.18 0.83 0.71 0.70 0.78 0.85 0.77 0.61 0.52 0.50 0.48 0.44 0.41 0.43 0.45 0.43 0.37 0.36 0.37 0.38 0.39 0.37 0.34"}, "peaks_in_eV_(and_Mb)": {"r²SCAN, whole hole": "536.4 (1.80), 539.5 (0.90)", "r²SCAN, half a hole": "537.2 (1.30), 539.5 (1.20), 543.8 (0.62)", "LAK, whole hole": "536.2 (1.79), 539.5 (0.85)"}, "edge_eV": {"r²SCAN, whole hole": 534.27, "r²SCAN, half a hole": 534.37, "LAK, whole hole": 534.23}, "mean_energy_eV": {"r²SCAN, whole hole": 539.52, "r²SCAN, half a hole": 540.28, "LAK, whole hole": 539.47}}, "change_from_the_perfect_film_eV": {"edge": {"r²SCAN, whole hole": 1.63, "r²SCAN, half a hole": 1.73, "LAK, whole hole": 1.64}, "mean energy": {"r²SCAN, whole hole": 0.7, "r²SCAN, half a hole": 1.05, "LAK, whole hole": 0.71}}, "run_times": ["r²SCAN ground state, with core levels and field gradients, in VASP, 2 runs (180 to 181 atoms): 622 to 691 s each on 16 vCPUs (Intel Xeon).", "r²SCAN single point with a core hole, and its absorption at that density, in VASP, 2 runs (180 to 181 atoms): 1,854 to 3,901 s each on 16 vCPUs (AMD EPYC).", "r²SCAN single point with half a core hole, and its absorption at that density, in VASP, 2 runs (180 to 181 atoms): 1,904 to 2,201 s each on 16 vCPUs (Intel Xeon).", "LAK single point with a core hole, and its absorption at that density, in VASP, 2 runs (180 to 181 atoms): 2,322 to 2,401 s each on 16 vCPUs (AMD EPYC, Intel Xeon).", "LAK ground state, with core levels and field gradients, in VASP, 2 runs (180 to 181 atoms): 851 to 1,096 s each on 16 vCPUs (AMD EPYC)."]}